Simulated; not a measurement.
{"material": "AlN with Be on 25% of the cation sites and Hf on 25% of the cation sites, stress-free", "wanted": "its permittivity, stiffness and piezoelectric constants", "series": ["AlN with 12 X on cation sites and 12 Hf on cation sites, in a cell of 48 formula units, stress-free: the element X changes", "AlN with 12 Be on cation sites and 12 X on cation sites, in a cell of 48 formula units, stress-free: the element X changes", "AlN with n Be on cation sites and n Hf on cation sites, in a cell of 48 formula units, stress-free: the number n changes"], "method": "Plane-wave PAW DFT in our DFT code, at 0 K, in a neutral periodic cell of 48 formula units, Al24Be12Hf12N48, with a smooth cutoff centred at 570 eV (510 in HSE06). Structures were searched with the learned potential PET-MAD, and relaxed on the forces of r²SCAN+rVV10. The cations are in one fixed quasi-random arrangement. The cell's a and c are relaxed, and it keeps its hexagonal shape. Values in r²SCAN, PBEsol, LDA and HSE06 are each relaxed again in that functional, on its own lattice. Gaps are between the last filled and the first empty level on four k-points that include Γ, after a search for lower electronic states. Optical permittivities and Born charges are by perturbation theory, on k-points that our DFT code refines. The ions' harmonic response, the stiffness and the Berry phases are by finite differences on the k-point (¼, ¼, ¼), and in HSE06 on those four points.", "definitions": "Permittivities are relative and at fixed strain, stiffnesses are at fixed field, and piezoelectric constants are the proper ones. All are those of one domain, with no part from moving walls, hopping defects or a change of phase. Axis 3 is c, from a cation to the anion that it bonds along c, and the tensors are averaged about it. d33f = e33/C33 and e31f = e31 − e33·C13/C33 are a clamped film's, kt² = e33²/(e33² + ε₀·ε33·C33), and the sound speed is the longitudinal one at open circuit. The effective polar frequency is that at which one vibration with all the Born charges' strength would give the ions' part of the permittivity. The shifts are means along axis 3, for a field or a strain along it, and linearity is tested only there. Coordinations are Hoppe's effective ones.", "known_errors": ["Mean errors of r²SCAN+rVV10 against measurements at room temperature, with marks that were set beforehand: undoped wurtzites' stiffness, 5% on 15 values (mark 10%); undoped wurtzites' piezoelectric constants, 17% on 6 values (mark 20%); undoped wurtzites' static permittivity, 8% on 5 values (mark 15%); AlScN's stiffness, 5% on 14 values (mark 10%) and 8% on 6 changes with doping (mark 50%); AlScN's piezoelectric constants e, 10% on 11 values (mark 20%) and 22% on 2 changes with doping (mark 50%); AlScN's piezoelectric constants d, 13% on 7 values (mark 30%); d33 in wurtzite alloys other than AlScN, 57% on 4 values (mark 30%), which misses; their gain in d33, 37% on 6 changes with doping (mark 50%); AlN alloys' coupling, 36% on 7 values (mark 30%) and 65% on 2 changes with doping (mark 50%), which misses; AlN alloys' sound speed, 6% on 5 values (mark 7%) and 20% on 3 changes with doping (mark 50%); AlN alloys' static permittivity, 19% on 8 values (mark 20%); wurtzites' optical permittivity, 12% on 11 values (mark 10%) and 37% on 5 changes with doping (mark 50%), which misses.", "For AlN and its alloys alone, the sizes were off by these amounts: static permittivity −35 to +15% (9 values); constants e −13 to +24% (14 values); constants d −22 to +28% (9 values); coupling −4 to +94% (7 values); stiffness −16 to +14% (19 values); optical permittivity −6 to −3% (3 values).", "Most alloys' measured values are films' or resonators', and laboratories differ by up to about half, so that error may not all be the method's. Strained films, GaN's piezoelectric constants and hosts other than AlN, GaN and ZnO weren't checked against measurements.", "Against denser k-meshes, in three alloys, the semilocal permittivities, stiffnesses and e33 moved by 0.2% at most, and the shears' e by under 2%.", "In 8 polar cells VASP, along our DFT code's patterns of shifts, differed on average by 12.6% in the ions' part of ε33, 1.2% in e33 and 0.3% in C33.", "In 12 nitride alloys, the standard deviation between two or three quasi-random arrangements was 0 to 8% in e33, 1 to 12% in d33f and 0 to 5% in ε33."], "phases": {"wurtzite": {"static_permittivity_33": {"r²SCAN+rVV10": 18.73, "r²SCAN": 18.82}, "static_permittivity_11": {"r²SCAN+rVV10": 11.09, "r²SCAN": 11.06}, "optical_permittivity_33": {"r²SCAN+rVV10": 5.47, "r²SCAN": 5.42}, "optical_permittivity_11": {"r²SCAN+rVV10": 5.18, "r²SCAN": 5.14}, "e33_C_per_m2": {"r²SCAN+rVV10": 2.83, "r²SCAN": 3.0}, "e31_C_per_m2": {"r²SCAN+rVV10": -0.4, "r²SCAN": -0.47}, "e15_C_per_m2": {"r²SCAN+rVV10": -0.01, "r²SCAN": 0.01}, "d33_pm_per_V": {"r²SCAN+rVV10": 18.0, "r²SCAN": 19.8}, "d31_pm_per_V": {"r²SCAN+rVV10": -6.6, "r²SCAN": -7.4}, "d15_pm_per_V": {"r²SCAN+rVV10": -0.1, "r²SCAN": 0.1}, "d33f_pm_per_V": {"r²SCAN+rVV10": 11.6, "r²SCAN": 12.55}, "e31f_C_per_m2": {"r²SCAN+rVV10": -1.78, "r²SCAN": -1.95}, "thickness_coupling_kt2_percent": {"r²SCAN+rVV10": 16.5, "r²SCAN": 18.4}, "C33_GPa": {"r²SCAN+rVV10": 244, "r²SCAN": 239}, "C11_GPa": {"r²SCAN+rVV10": 259, "r²SCAN": 257}, "C12_GPa": {"r²SCAN+rVV10": 128, "r²SCAN": 122}, "C13_GPa": {"r²SCAN+rVV10": 119, "r²SCAN": 118}, "C44_GPa": {"r²SCAN+rVV10": 105, "r²SCAN": 105}, "sound_speed_along_c_km_per_s": {"r²SCAN+rVV10": 7.14, "r²SCAN": 7.18}, "gap_eV": {"r²SCAN+rVV10": 2.71, "r²SCAN": 2.79}, "lattice_constants_A": {"r²SCAN+rVV10": [3.213, 4.825], "r²SCAN": [3.22, 4.836]}, "no_value": {"PBEsol": "It had 1 of its 24 columns turn over. It ended with a mean buckling of 0.46 Å, 0 columns flat, and its atoms 0.17 Å rms sideways from their sites.", "LDA": "It had 1 of its 24 columns turn over. It ended with a mean buckling of 0.45 Å, 0 columns flat, and its atoms 0.17 Å rms sideways from their sites.", "HSE06": "It had 1 of its 24 columns turn over. It ended with a mean buckling of 0.47 Å, 0 columns flat, and its atoms 0.19 Å rms sideways from their sites."}, "what_explains_them_in_r²SCAN+rVV10": {"c_over_a": 1.502, "mean_u": 0.4007, "least_and_most_buckling_of_a_column_A": [-0.06, 0.72], "volume_per_cation_site_A3": 21.57, "density_g_per_cm3": 5.726, "by_element": {"Al": {"coordination": 3.9, "bond_A": 1.894, "bader_charge_e": 2.5, "born_charge_11_33_e": [2.65, 2.84], "shift_against_N_pm_per_MV_per_cm": 0.36, "shift_against_N_pm_per_percent_of_strain": 1.38}, "Be": {"coordination": 3.3, "bond_A": 1.757, "bader_charge_e": 1.73, "born_charge_11_33_e": [1.88, 1.84], "shift_against_N_pm_per_MV_per_cm": 0.74, "shift_against_N_pm_per_percent_of_strain": 0.88}, "Hf": {"coordination": 4.2, "bond_A": 2.064, "bader_charge_e": 2.34, "born_charge_11_33_e": [3.64, 4.49], "shift_against_N_pm_per_MV_per_cm": 0.62, "shift_against_N_pm_per_percent_of_strain": 1.87}, "N": {"coordination": 3.6, "bond_A": 1.891, "bader_charge_e": -2.27, "born_charge_11_33_e": [-2.71, -3.0]}}, "largest_shear_stress_that_the_held_shape_leaves_GPa": 0.9, "effective_polar_frequency_11_33_per_cm": [552, 402], "ions'_part_of_the_permittivity_33": {"linear": 13.26, "between fields of ±1 MV/cm": 13.31}, "with_the_ions_clamped": {"e33_C_per_m2": -0.44, "C33_GPa": 421}, "ions'_part_of_e33_C_per_m2": {"linear": 3.27, "between strains of ±0.5%": 3.29}}}}, "changes": {"from": "AlN, stress-free", "the wurtzite phase's static permittivity along c": {"r²SCAN+rVV10": 9.58, "r²SCAN": 9.65, "methods_agree_on_the_sign": "yes"}, "the wurtzite phase's e33, in C/m²": {"r²SCAN+rVV10": 1.32, "r²SCAN": 1.54, "methods_agree_on_the_sign": "yes"}, "the wurtzite phase's d33 with its plane clamped, in pm/V": {"r²SCAN+rVV10": 7.68, "r²SCAN": 8.74, "methods_agree_on_the_sign": "yes"}, "the wurtzite phase's thickness coupling kt², in %": {"r²SCAN+rVV10": 9.7, "r²SCAN": 12.0, "methods_agree_on_the_sign": "yes"}, "the wurtzite phase's C33, in GPa": {"r²SCAN+rVV10": -140, "r²SCAN": -145, "methods_agree_on_the_sign": "yes"}}, "r²SCAN+rVV10_structure_of_the_wurtzite_phase": {"cell_A": [[9.639, 0.0, 0.0], [0.0, 11.13, 0.0], [0.0, 0.0, 9.651]], "fractional_positions": {"Al": "0.0071 0.0105 0.0153; 0.1668 0.2456 0.0143; 0.0063 0.0072 0.4943; 0.1645 0.2399 0.5016; 0.0092 0.1681 0.7527; 0.1798 0.4024 0.7486; 0.0049 0.6703 0.2511; 0.9999 0.4932 0.5128; 0.9955 0.6575 0.7472; 0.3223 0.1631 0.2557; 0.4938 0.4003 0.2516; 0.4993 0.2400 0.5254; 0.4861 0.9256 0.2449; 0.4869 0.9493 0.7561; 0.8413 0.2382 0.9996; 0.6697 0.0008 0.4967; 0.8378 0.2418 0.5060; 0.6756 0.1664 0.7575; 0.8285 0.4075 0.7527; 0.6599 0.4936 0.9911; 0.8482 0.9216 0.2468; 0.6689 0.4908 0.5143; 0.8363 0.7470 0.4941; 0.6815 0.6585 0.7637", "Be": "0.0151 0.1617 0.2630; 0.1770 0.3909 0.2703; 0.1706 0.9529 0.2622; 0.1753 0.9675 0.7672; 0.3215 0.0135 0.0119; 0.3085 0.0246 0.5193; 0.3012 0.1529 0.7624; 0.5043 0.4210 0.7594; 0.3380 0.4896 0.9503; 0.3043 0.6365 0.7697; 0.6679 0.9963 0.0088; 0.8420 0.7600 0.0108", "Hf": "0.0106 0.4974 0.9869; 0.1561 0.7679 0.9678; 0.1686 0.7669 0.5134; 0.4881 0.2465 0.9571; 0.5006 0.7634 0.9579; 0.3235 0.6536 0.2102; 0.3334 0.4889 0.4857; 0.5076 0.7553 0.5152; 0.6641 0.1584 0.2321; 0.8418 0.4097 0.2492; 0.6719 0.6694 0.2209; 0.8378 0.9164 0.7539", "N": "0.0094 0.0092 0.2084; 0.1597 0.2493 0.2085; 0.9974 0.1674 0.4451; 0.1491 0.4046 0.4526; 0.0133 0.0049 0.6946; 0.1710 0.2437 0.6957; 0.0036 0.1700 0.9458; 0.1891 0.4073 0.9432; 0.0095 0.5080 0.1970; 0.1548 0.7544 0.1877; 0.9994 0.6602 0.4506; 0.1745 0.9368 0.4420; 0.0004 0.4900 0.7130; 0.1710 0.7284 0.7235; 0.9763 0.6737 0.9398; 0.1694 0.9434 0.9374; 0.3246 0.0043 0.1921; 0.4844 0.2460 0.1835; 0.3364 0.1687 0.4521; 0.5193 0.4000 0.4496; 0.3222 0.0112 0.6913; 0.5141 0.2576 0.7228; 0.3112 0.1569 0.9398; 0.4935 0.4313 0.9389; 0.3244 0.4756 0.2463; 0.4958 0.7616 0.1844; 0.3341 0.6732 0.4380; 0.5107 0.9196 0.4413; 0.3371 0.4999 0.7028; 0.5199 0.7600 0.7298; 0.3255 0.6482 0.9612; 0.5006 0.9431 0.9492; 0.6686 0.9819 0.1935; 0.8507 0.2381 0.1945; 0.6687 0.1658 0.4497; 0.8347 0.4125 0.4618; 0.6610 0.0086 0.6919; 0.8384 0.2455 0.7014; 0.6805 0.1527 0.9592; 0.8249 0.4052 0.9535; 0.6546 0.4855 0.1896; 0.8508 0.7574 0.1959; 0.6758 0.6556 0.4419; 0.8387 0.9141 0.4523; 0.6678 0.4983 0.7081; 0.8359 0.7367 0.6882; 0.6851 0.6641 0.9664; 0.8388 0.9149 0.9615"}}, "run_times": ["one phase's search with PET-MAD, and its r²SCAN+rVV10 relaxations in our DFT code, 2 runs (96 atoms): 245 to 755 s each on 8 vCPUs (AMD EPYC, Intel Xeon).", "r²SCAN+rVV10 relaxations and responses to fields and strains, for 1 phase, in our DFT code (96 atoms): 1,841 s on 16 vCPUs (AMD EPYC 9755).", "the phases relaxed again in r²SCAN, in our DFT code, with steps from PET-MAD (96 atoms): 88 s on 8 vCPUs (AMD EPYC).", "r²SCAN relaxations and responses to fields and strains, for 1 phase, in our DFT code (96 atoms): 2,101 s on 16 vCPUs (Intel Xeon).", "the phases relaxed again in PBEsol, in our DFT code, with steps from PET-MAD (96 atoms): 78 s on 8 vCPUs (Intel Xeon).", "the phases relaxed again in LDA, in our DFT code, with steps from PET-MAD (96 atoms): 56 s on 8 vCPUs (AMD EPYC).", "HSE06 relaxations and responses to fields and strains, for 1 phase, in our DFT code (96 atoms): 203 s on one H100."]}